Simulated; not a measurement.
{"step": "CH3C(C)CH2* + O* → CH3C(C)CH* + OH*", "face": "Mo(110)", "about": "Part of a network of reactions for the thermal atomic layer deposition of Mo on itself. The slab was cut from the crystal at rev-vdW-DF2's lattice (a = 3.149 Å), and is 6.7 Å thick, with its lowest 50% of atoms held. In rev-vdW-DF2's tests of this slab with Cl, CO and an adatom, a finer k-mesh than the energies' moved an energy of adsorption by up to 0.03 eV (1.5%), a wider cell (where the site was the same) by 0.02 eV (0.8%), and more held layers by 0.02 eV (0.9%), where the percentages are of those energies' mean size. ", "method": "Plane-wave PAW DFT in our DFT code. rev-vdW-DF2 made the structures and vibrations, from starts that learned potentials proposed, and r²SCAN+rVV10, optB88-vdW and RPBE are single points on those structures. optB88-vdW is close kin to rev-vdW-DF2, so their agreement shows little, and RPBE has no dispersion, so it binds large fragments too weakly. A star marks what is adsorbed. Each fragment is alone in its cell on a clean face, where a film that grows is crowded and rough. Energies are electronic, with no zero-point energy unless they say so. The slab is Mo64, with its lowest 32 atoms held, in a cell of 1.12 nm² by 25 Å, with a dipole correction. Its k-mesh is 2×2 shifted for structures and 3×3 for energies, which are extrapolated from a Gaussian smearing of 0.2 eV. Each energy had a search for lower electronic states. rev-vdW-DF2's also tested for a magnet, and the other methods have spin only where it found one. Wavenumbers are with the slab held still, so by the reduced mass the stretch of a bond to one of its atoms is too low, by up to about half where that atom is much the lighter. Reactants and products are each at their lowest found, and apart, from runs that aren't among those timed here. Atoms count as bonded within 1.22 times the sum of their covalent radii plus 0.1 Å, and hollows of different stacking aren't told apart.", "search": "The learned potential PET-MAD began 18 scans and 40 guesses with the bonds half made, and refined the lowest, which it also tried at 24 other places. Another learned potential climbed from 32 copies of the lowest tops. DFT tried 4 of the lowest paths, and a lower one may exist. Moves between sites and conformers are taken to be faster than the step. One calculator jumped between all these structures, which is the likely cause of any warning on its trajectory's energy.", "known_errors": ["Against 15 barriers of small molecules on Ru, Rh, Ir and NiAl, derived from measurements (three are those of functionals that match molecular beams, one of them RPBE), the mean absolute error was 0.41 eV (46% of the mean size) in rev-vdW-DF2, 0.50 (55%) in r²SCAN+rVV10, 0.35 (39%) in optB88-vdW and 0.16 (18%) in RPBE. On average rev-vdW-DF2 put the 7 from the gas 0.56 eV (77%) too low, the 5 splittings on the surface 0.29 eV (31%) too low and the 3 recombinations 0.28 eV (22%) too high. In rev-vdW-DF2, 29 differences between them of over 0.2 eV (0.87 on average) were 58% off, and 86% had the right sign. So rev-vdW-DF2 missed our pass mark (0.2 eV and 25%, with differences under 50% off and 85% right in sign). RPBE met it. Trends between faces are barely tested. No measured case had a halogen, a precursor or a large ligand, or was on Mo or a silicide.", "A random 162 steps were searched again on PET-MAD alone, about three times as hard and from another seed. In rev-vdW-DF2 its top was over 0.1 eV lower (about 14% of a typical barrier) in 24, and that much higher in 11. Only 10 of the lower ones were converged saddles that lead to the products, and those were at most 0.5 eV lower.", "As a test of the program alone, VASP made r²SCAN+rVV10 single points on the same structures for 1099 steps of smaller fragments without spin. Its barriers differed from our DFT code's by a mean 0.004 eV (0.6% of their mean size), and by at most 0.03."], "outcome": "The top is a saddle that was converged on DFT's forces, with a negative curvature along its mode. DFT relaxations from its two sides gave the structures before and after it. Those could stop at 0.05 eV/Å, so either may be a shelf and no true minimum.", "top_above_the_reactants_eV": {"rev-vdW-DF2": 1.25, "r²SCAN+rVV10": 1.3, "optB88-vdW": 1.3, "RPBE": 1.3, "range": "0.05 eV, 4% of their mean size (0.05 eV without RPBE)"}, "reaction_energy_eV": {"rev-vdW-DF2": 0.6, "r²SCAN+rVV10": 0.54, "optB88-vdW": 0.66, "RPBE": 0.63, "range": "0.12 eV, 20% of their mean size (0.12 eV without RPBE)", "signs": "agree"}, "rates": {"about": "By transition-state theory, at kT/h over the highest in free energy of the top and the two sides, with no tunnelling, diffusion or count of equivalent paths. Where two fragments meet, a constant is per site, and is to be multiplied by both coverages. The adsorbate's atoms vibrate harmonically on a rigid slab, with imaginary modes and those under 50 cm⁻¹ raised to that, which understates the entropy of what is loosely bound.", "°C": [200, 300, 400], "forward": {"rev-vdW-DF2_zero_point_change_to_the_top_eV": -0.1, "rev-vdW-DF2_prefactor_over_the_top_at_300_°C_per_s": "7.5e+12", "log10_rate_constant_per_s": {"rev-vdW-DF2": [0.6, 2.8, 4.3], "r²SCAN+rVV10": [0.1, 2.4, 4.0], "optB88-vdW": [0.0, 2.3, 3.9], "RPBE": [0.1, 2.3, 3.9], "range": [0.6, 0.5, 0.4], "range_without_RPBE": [0.6, 0.5, 0.4]}}, "backward": {"rev-vdW-DF2_zero_point_change_to_the_top_eV": -0.09, "rev-vdW-DF2_prefactor_over_the_top_at_300_°C_per_s": "1.8e+12", "log10_rate_constant_per_s": {"rev-vdW-DF2": [6.2, 7.3, 8.0], "r²SCAN+rVV10": [5.1, 6.4, 7.2], "optB88-vdW": [6.3, 7.3, 8.0], "RPBE": [6.0, 7.1, 7.9], "range": [1.2, 0.9, 0.8], "range_without_RPBE": [1.2, 0.9, 0.8]}}}, "in_rev-vdW-DF2": {"apart": {"CH3C(C)CH2*": "C to 3 Mo; C to 1 Mo; C to 2 Mo; H to 1 Mo", "O*": "O to 3 Mo", "CH3C(C)CH*": "C to 4 Mo; C to 2 Mo; C to 3 Mo", "OH*": "O to 3 Mo"}, "along_the_path": {"before": {"eV_against_the_top_on_the_structures_mesh": -0.98, "parting_C3–H5_Å": 1.12, "forming_H5–O10_Å": 2.29, "bonded": "C to 3 Mo; C to 1 Mo; C to 2 Mo; H to 1 Mo; O to 3 Mo"}, "top": {"eV_against_the_top_on_the_structures_mesh": 0.0, "parting_C3–H5_Å": 1.51, "forming_H5–O10_Å": 1.2, "bonded": "C to 3 Mo; C to 1 Mo; C to 2 Mo; H to 1 Mo; O to 3 Mo"}, "after": {"eV_against_the_top_on_the_structures_mesh": -0.48, "parting_C3–H5_Å": 2.91, "forming_H5–O10_Å": 0.98, "bonded": "C to 3 Mo (×2); C to 1 Mo; O to 3 Mo"}}, "at_the_top": {"bonds_to_the_slab_Å": {"C1–Mo(s)": [2.05, 2.14, 2.15], "C2–Mo(s)": [2.32], "C3–Mo(s)": [2.24, 2.35], "H5–Mo(s)": [2.06], "O10–Mo(s)": [2.09, 2.1, 2.28]}, "own_bonds_Å": {"C1–C2": 1.42, "C2–C3": 1.44, "C2–C6": 1.5, "H5–O10": 1.2}, "bader_charge_e": -2.05, "bader_charges_e": {"C1": -0.83, "C2": -0.08, "C3": -0.57, "C6": 0.03, "O10": -1.11}, "work_function_eV": {"clean": 4.84, "with_it": 4.43}, "d_band_centre_of_the_bonded_atoms_when_clean_eV": -0.21, "largest_move_of_a_slab_atom_Å": 0.18, "wavenumbers_cm-1": "1299i 102 128 165 236 273 326 362 399 431 499 530 557 634 825 879 978 994 1068 1099 1220 1314 1344 1397 1423 1426 2930 2985 2993 3026", "structure_Å": "C1 0.00 0.00 1.36; C2 0.21 -1.06 2.28; C3 1.24 -2.00 1.92; H4 1.34 -2.87 2.59; H5 2.32 -0.95 1.93; C6 -0.63 -1.22 3.52; H7 -0.81 -2.28 3.74; H8 -1.59 -0.70 3.42; H9 -0.10 -0.78 4.39; O10 2.86 -0.02 1.39; Mo(s) -0.23 -1.73 0.11; Mo(s) -1.27 0.94 0.05; Mo(s) 1.49 0.87 0.09; Mo(s) 2.54 -1.87 0.10; Mo(s) 4.28 0.78 0.08"}}, "run_times": ["a search for a fragment's poses with the learned potential PET-MAD (73 atoms): 289 s on 16 vCPUs (AMD EPYC).", "a search for a step's saddles with the learned potential PET-MAD (74 atoms): 1,044 s on 16 vCPUs (AMD EPYC).", "rev-vdW-DF2 search for a saddle and its ends in our DFT code, with the learned potential PET-MAD choosing the steps, 2 runs (74 atoms): 410 to 869 s each on 16 vCPUs (AMD EPYC).", "rev-vdW-DF2 relaxation of a slab in our DFT code (64 atoms): 29 s on 16 vCPUs (AMD EPYC).", "rev-vdW-DF2 single point on a slab in our DFT code, with a search for lower electronic states, 3 runs (64 to 74 atoms): 20 to 324 s each on 16 vCPUs (AMD EPYC).", "r²SCAN+rVV10 single point on a slab in our DFT code, with a search for lower electronic states, 2 runs (64 to 74 atoms): 166 to 179 s each on 16 vCPUs (AMD EPYC).", "optB88-vdW single point on a slab in our DFT code, with a search for lower electronic states, 2 runs (64 to 74 atoms): 41 to 67 s each on 16 vCPUs (AMD EPYC).", "RPBE single point on a slab in our DFT code, with a search for lower electronic states, 2 runs (64 to 74 atoms): 45 to 61 s each on 16 vCPUs (AMD EPYC).", "searches for saddles and their ends with a learned potential, and not DFT (74 atoms): 15 s on one shared H100.", "rev-vdW-DF2 force constants of an adsorbate by finite differences in our DFT code, 2 runs (74 atoms): 447 to 550 s each on 16 vCPUs (AMD EPYC)."]}